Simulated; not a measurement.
{"formula": "TlGaSb2O8", "space_group": "Cmmm", "property": "spin–orbit splittings at the band edges", "method": {"name": "r²SCAN with spin–orbit coupling", "program": "dft", "known_error": "In our tests on 11 semiconductors with no atom heavier than tellurium, r²SCAN's split-off energies were typically 5% under the measured ones (in Carrier and Wei, arXiv:cond-mat/0403409), while its gaps are usually too narrow, and its spin splittings have had only one test against measurement (Sakano et al., arXiv:1205.3005)."}, "notes": ["The bands, and so the gap, were made self-consistent with spin–orbit coupling, with no atom moved.", "The crystal has an inversion, which with time reversal keeps every level twofold, so no band's spins are split."], "values": {"r²SCAN_gap_without_the_coupling_eV": 1.05, "r²SCAN_gap_with_the_coupling_eV": 1.06, "valence_top_at": "Γ", "conduction_bottom_at": "Γ", "valence_spin_splitting_meV": 0, "valence_spin_splitting_coefficient_α_eV_Å": 0, "conduction_spin_splitting_meV": 0, "conduction_spin_splitting_coefficient_α_eV_Å": 0}, "structure": {"cell": {"a": 6.543, "b": 6.957, "c": 6.303}, "sites": [["Tl", "2a", 0, 0, 0], ["Ga", "2d", 0, 0, 0.5], ["Sb", "4l", 0, 0.5, 0.2575], ["O", "4i", 0, 0.3247, 0], ["O", "4j", 0, 0.3082, 0.5], ["O", "8o", 0.2015, 0, 0.2739]], "relaxed_in": "r²SCAN", "starting_structure": "a calculated one from the Alexandria database"}, "ground_state": {"method": "r²SCAN", "program": "dft", "energy_above_hull_meV_per_atom": 50, "magnetic_order": "none"}, "notes_on_the_results": {"notes": ["Without the coupling, neither edge is a threefold level that lies clear of the other bands, so no split-off energy is given.", "The remaining notes are on the crystal's structure and ground state.", "At its size, the gap in r²SCAN is typically 20 to 40% too narrow, by our tests, and can be under half the real one."]}, "run_times": {"this_property": ["r²SCAN+SOC single point with band energies (12 atoms, 72 k-points, with a search for the band edges over many further k-points): 11 s on 16 vCPUs (Intel Xeon)."]}}